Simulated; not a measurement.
{"formula": "ThAs2", "space_group": "P4/nmm", "property": "optical response and colour of a metal", "method": {"name": "r²SCAN", "program": "dft", "known_error": "In our tests on 21 metals, its reflectance near 633 nm missed the measured one by 4 percentage points in the median, but by 19 to 28 in copper, TiN and AuAl₂, and in an earlier test by 38 in VN."}, "notes": ["The spectrum is that of independent particles, without local fields or spin–orbit coupling. The free electrons' damping isn't calculated, but taken as 0.1 eV. The transitions between bands are smeared by 0.1 eV, and their lifetimes, which would smooth peaks and dips, are left out.", "A reflectance is a flat surface's at normal incidence, and the colour is that of its mirror reflection in daylight. They and ε are means over polarisations. The film is free-standing and has that mean ε, and the sunlight is AM1.5G. The sphere is far smaller than the wavelength, and a value for a range is a mean over photon energy. The dip is the lowest clear local minimum from 390 to 750 nm, and its place is only rough.", "The lowest plasmon is taken as the first energy at which ε₁ rises through zero with an ε₂ under 2, or under 5 if that zero is sharp. The strongest peak of energy loss can lie far higher. Over 8 eV ε₁ often grazes zero, so the plasmon can be many eV wide, and another zero could have counted. Its energy hasn't been tested against measurement.", "The remaining notes are on the crystal's structure and ground state.", "A real form can lie above another if it is made at high pressure or temperature. DFT can also misrank two forms, as r²SCAN puts rutile above anatase, and hcp Co above bcc."], "caution": "The crystal's structure or ground state is in some doubt; see the notes after the results.", "structure": {"origin_choice": 2, "cell": {"a": 4.107, "c": 8.612}, "sites": [["Th", "2c", 0.25, 0.25, 0.282], ["As", "2a", 0.75, 0.25, 0], ["As", "2c", 0.25, 0.25, 0.637]], "relaxed_in": "r²SCAN", "starting_structure": "a measured one from the Crystallography Open Database"}, "values": {"unscreened_plasma_energy_of_free_electrons_eV": 5.0, "least_unscreened_plasma_energy_over_polarisations_eV": 3.19, "polarisation_of_plasmon_and_onset": "across c", "lowest_plasmon_eV": 16.86, "interband_onset_eV": null, "reflectance_percent": {"450 nm": 42, "550 nm": 32, "633 nm": 35, "650 nm": 38}, "permittivity_at_633_nm": {"ε1": 3.3, "ε2": 6.7}, "dip_in_reflectance": {"wavelength_nm": 530, "reflectance_percent": 32}, "interband_ε2": {"0.5 eV": 26, "0.75 eV": 29, "1 eV": 21, "1.25 eV": 14, "1.5 eV": 8.8, "2 eV": 6.5, "3 eV": 17, "5 eV": 11}, "colour_CIELAB": {"L*": 64, "a*": 7, "b*": -10, "C*": 12}, "sunlight_absorbed_by_an_opaque_piece_percent": 48, "daylight_through_a_10_nm_film_percent": 48, "width_of_hyperbolic_range_eV": 0.0, "absorption_of_a_small_sphere_in_water_um2_per_um3": {"400 to 700 nm": 14, "700 to 1350 nm": 7.8}, "mean_interband_ε2_from_800_to_2500_nm": 20}, "ground_state": {"method": "r²SCAN", "program": "dft", "energy_above_hull_meV_per_atom": 14, "magnetic_order": "none"}, "notes_on_the_results": {"notes": ["The free electrons' plasma energy is 5.00 eV (5.7 across c and 3.2 along c). The plasmon is given for light polarised across c, where the crystal conducts best. That polarisation's ε₁ first rises through zero at 1.98 eV, but with an ε₂ of 6.5 that is too damped to count as a plasmon. The lowest zero that is sharp, or has little loss, is the plasmon at 16.86 eV.", "Up to 8 eV, the mean ε₂ of the transitions between bands has local peaks of 29 at 0.7 eV, 18 at 3.0 eV, 12 at 5.0 eV and 11 at 6.4 eV. For light polarised across c, the ε₂ of the transitions between bands is already over 1 at 0.3 eV, the lowest energy that is looked at, so no onset is given. A clear window, in which it stays under 1 just above the plasmon, is looked for only where the plasmon lies under 5 eV.", "At 633 nm, by axis, ε is −0.37 + 6.5i across c and 11 + 7.1i along c. Depending on the polarisation, it reflects 36% across c and 34% along c, a contrast of 3 points by the unrounded values.", "Between 0.5 and 5 eV, a small sphere of it in water absorbs with its most prominent peak at 1.86 eV, where its cross-section for each volume is 22 μm² per μm³ and ε is −2.5 + 6.6i for the polarisation that absorbs most. By 5 eV that cross-section has risen further, to 44. The sphere's plasmon needs ε₁ near −3.5 and a small ε₂.", "From 0.84 eV to 1.97 eV, ε₁ is negative for one polarisation and positive for another, and that is the widest of several such stretches. But to count as hyperbolic it has to be larger in size than ε₂ in both, and no such range is 0.05 eV wide. Within that stretch it comes nearest at 1.64 eV, where ε is −7.7 + 8.0i across c and 7.8 + 8.0i along c.", "The remaining notes are on the crystal's structure and ground state.", "The crystal lies 14 meV per atom above another structure of this formula, one built by analogy with a form of ThP₂, in space group Pnma."]}, "run_times": {"this_property": ["r²SCAN single point with independent-particle optics (6 atoms, 432 k-points, 65 empty bands): 12 min on 4 vCPUs (AMD EPYC)."]}}